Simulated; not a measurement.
{"title": "Pt dissolved in Mo₃Al", "series": ["Guests in Mo₃Al, on the Al site", "Guests in Mo₃Al, on the Mo site", "Pt in intermetallic compounds, on a host atom's site"], "method": "Plane-wave PAW DFT in our DFT code, in a neutral periodic cell of the ideal crystal, of fixed size, at 0 K, with no zero-point energy or spin–orbit coupling. The learned potential PET-MAD-S 1.6 proposed starting structures, and gives none of the values. r²SCAN relaxed them with quicker settings: a 2×2×2 k-mesh, a smearing of 0.2 eV, coarser grids, larger cores for a host's late metals, and plane waves that fade out around 390 eV. r²SCAN's energies are single points at those structures, on a 5×5×5 mesh (interpolated from a coarser one) with that cutoff at 570 eV and a search for lower electronic and magnetic states, and are extrapolated from a smearing of 0.1 eV to none. PBEsol, RPBE and optB86b-vdW gave single points on the coarse mesh, with spin only where r²SCAN has moments and with those structures stretched to each one's own lattice, and take r²SCAN's correction for the mesh.", "definitions": "A solution energy is that of putting one guest atom in the crystal, and is positive where that costs energy. The guest comes from face-centred cubic Pt. A removed host atom goes to a reservoir at either of two limits. Each is where the host meets that pure element (body-centred cubic Mo; face-centred cubic Al) or, if that comes first, where the other element's vacancies cost nothing. Each method has its own limits, which are named as in r²SCAN. These are outer bounds, which ignore antisites, the host's other compounds and any that the guest would form. A relaxation volume is by how much the defect would swell a free crystal, from the cell's pressure. The strain energy is roughly what that swelling would take off the solution energy, and hasn't been taken off. A route's highest saddle includes the making of any vacancy, and so is its activation energy in equilibrium, along its easiest direction. Routes and sites that aren't listed aren't compared, and may be lower.", "known_errors": "These solution energies haven't been checked against measurements. In compounds, activation energies were on average 51% off the measured ones, and 9 of 10 were too high. That misses our mark for the values. In tests, a final mesh 1.6 times as dense moved 9 solution energies by 0.03 eV on average (0.9% of their size, and 0.06 eV at most). Cells of twice the size moved 15 solution energies by 0.05 eV on average (1.4% of their size, and 0.19 eV at most). VASP in our DFT code's place moved 9 solution energies by 0.01 eV on average (0.3% of their size, and 0.03 eV at most).", "doubts": ["Some of these results are doubtful; see the notes after them."], "host": {"name": "Mo₃Al", "structure": "Cr₃Si type (A15)", "space_group": "Pm-3n (223)", "r²SCAN lattice constants, Å": [4.947, 4.947, 4.947], "r²SCAN bulk modulus, GPa": 235, "supercell": "128 sites, at least 13.99 Å from their images", "formation energy, eV per atom": {"r²SCAN": -0.26, "PBEsol": -0.24, "RPBE": -0.23, "optB86b-vdW": -0.23}, "r²SCAN mean Bader charges, e": {"Mo": -0.39, "Al": 1.17}, "r²SCAN chemical potentials, in eV from the pure elements'": {"Mo-rich": {"Mo": 0.0, "Al": -1.03}, "Al-rich": {"Mo": -0.34, "Al": 0.0}}}, "sites": {"on the Mo site": {"solution energy, eV": {"against pure Mo": {"r²SCAN": 0.31, "PBEsol": 0.34, "RPBE": 0.29, "optB86b-vdW": 0.32}, "Mo-rich": {"r²SCAN": 0.31, "PBEsol": 0.34, "RPBE": 0.29, "optB86b-vdW": 0.32}, "Al-rich": {"r²SCAN": -0.04, "PBEsol": 0.02, "RPBE": -0.01, "optB86b-vdW": 0.02}}, "agreement": "r²SCAN, PBEsol, RPBE and optB86b-vdW put its value against pure Mo from 0.29 to 0.34 eV, a spread of 16% of r²SCAN's value.", "in r²SCAN": {"guest's nearest atoms' distances, Å": {"Mo": [2.57, 2.57, 3.05, 3.05, 3.05, 3.05, 3.05, 3.05, 3.05, 3.05], "Al": [2.74, 2.74, 2.74, 2.74]}, "guest's Bader charge, e": -1.93, "guest's Bader volume, Å³": 22.5, "guest's moment, μB": 0.0, "relaxation volume, Å³": 0.8, "those distances in the perfect crystal, Å": {"Mo": [2.47, 2.47, 3.03, 3.03, 3.03, 3.03, 3.03, 3.03, 3.03, 3.03], "Al": [2.77, 2.77, 2.77, 2.77]}, "guest's distance from the site, Å": 0.0, "largest move of a host atom, Å": 0.1, "strain energy of the fixed cell, eV": 0.0, "atoms around the guest (x y z from it, Å)": "Mo -2.57 0.00 0.00; Mo 2.57 0.00 0.00; Al -1.22 0.00 -2.45; Al 1.23 2.45 0.00; Al 1.22 -2.45 0.00; Al -1.22 0.00 2.45; Mo 1.26 1.24 -2.48; Mo -1.26 2.48 -1.23; Mo 1.26 -1.24 -2.48; Mo -1.26 2.48 1.24; Mo 1.26 -1.24 2.49; Mo -1.26 -2.48 1.24; Mo -1.26 -2.49 -1.24; Mo 1.26 1.24 2.49"}}, "on the Al site": {"solution energy, eV": {"against pure Al": {"r²SCAN": 0.71, "PBEsol": 0.59, "RPBE": 0.61, "optB86b-vdW": 0.6}, "Mo-rich": {"r²SCAN": -0.31, "PBEsol": -0.36, "RPBE": -0.31, "optB86b-vdW": -0.31}, "Al-rich": {"r²SCAN": 0.71, "PBEsol": 0.59, "RPBE": 0.61, "optB86b-vdW": 0.6}}, "agreement": "r²SCAN, PBEsol, RPBE and optB86b-vdW put its value against pure Al from 0.59 to 0.71 eV, a spread of 17% of r²SCAN's value.", "in r²SCAN": {"guest's nearest atoms' distances, Å": {"Mo": [2.78, 2.78, 2.78, 2.78, 2.78, 2.78, 2.78, 2.78, 2.78, 2.78, 2.78, 2.78]}, "guest's Bader charge, e": -1.42, "guest's Bader volume, Å³": 18.7, "guest's moment, μB": 0.0, "relaxation volume, Å³": 2.1, "those distances in the perfect crystal, Å": {"Mo": [2.77, 2.77, 2.77, 2.77, 2.77, 2.77, 2.77, 2.77, 2.77, 2.77, 2.77, 2.77]}, "guest's distance from the site, Å": 0.0, "largest move of a host atom, Å": 0.02, "strain energy of the fixed cell, eV": 0.0, "atoms around the guest (x y z from it, Å)": "Mo -2.48 1.25 0.00; Mo 0.00 -2.48 1.25; Mo -1.25 0.00 2.48; Mo 1.25 0.00 -2.48; Mo 1.25 0.00 2.48; Mo -1.25 0.00 -2.48; Mo 0.00 -2.48 -1.25; Mo 2.48 1.25 0.00; Mo -2.48 -1.25 0.00; Mo 0.00 2.48 1.25; Mo 2.48 -1.25 0.00; Mo 0.00 2.48 -1.25"}}}, "compared": {"Mo-rich": {"lowest of these sites": {"r²SCAN": "Al site", "PBEsol": "Al site", "RPBE": "Al site", "optB86b-vdW": "Al site"}, "each route's highest saddle over the guest on its lowest site, eV": {"by Mo vacancies": {"r²SCAN": 6.46, "PBEsol": 6.5, "RPBE": 5.92, "optB86b-vdW": 6.17}}}, "Al-rich": {"lowest of these sites": {"r²SCAN": "Mo site", "PBEsol": "Mo site", "RPBE": "Mo site", "optB86b-vdW": "Mo site"}, "each route's highest saddle over the guest on its lowest site, eV": {"by Mo vacancies": {"r²SCAN": 5.5, "PBEsol": 5.48, "RPBE": 5.01, "optB86b-vdW": 5.24}}}}, "notes_on_the_results": {"doubts": ["The route by Mo vacancies has doubts, which its own record lists."]}, "run_times": ["r²SCAN relaxation of the perfect supercell, in our DFT code (128 atoms): 73 s on 16 vCPUs (AMD EPYC).", "r²SCAN single points at the full cutoff, on the fine mesh with a search for lower electronic states, and on the coarse mesh, in our DFT code, 3 runs (128 atoms): 47 to 60 s each on one H100.", "single points in PBEsol, RPBE, optB86b-vdW, in our DFT code, 3 runs (128 atoms): 12 to 18 s each on one H100.", "relaxations of a reference crystal or molecule in each functional, in our DFT code, 8 runs (1 to 8 atoms): 6 to 37 s each on 8 vCPUs (AMD EPYC, AMD EPYC 9755, Intel Xeon).", "a search for single sites' forms with the learned potential PET-MAD-S 1.6, which only proposes structures, 2 runs (128 atoms): 134 to 265 s each on 4 vCPUs (AMD EPYC).", "r²SCAN relaxations of one site, in our DFT code, 2 runs (128 atoms): 164 to 174 s each on 8 vCPUs (AMD EPYC 9755)."]}